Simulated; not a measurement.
{"formula": "Zr2TiNiPd3As4", "space_group": "Pm", "property": "orbital make-up of the electronic states", "method": {"name": "r²SCAN, with Löwdin's projections of the states", "program": "our DFT code", "known_error": "In our tests on 61 crystals, our DFT code and VASP agreed within 0.05 eV on a centre and 1 point on a share nine times in ten, but another choice of orbitals often changes a share by 10 to 60% of itself, and typically moves a centre by 0.1 eV, or by 0.3 for an early metal's d and 0.7 for a metal's p."}, "notes": ["Our DFT code projects the states on free atoms' orbitals, made orthogonal by Löwdin's method, and our own script averages over energy, so counts and shares are approximate.", "A shell's centre is the mean energy of the middle 80% of its filled states, over all its element's atoms, and its marks are the means around their 10% and 90% points. Its count includes its share of the bonds, so a formally empty shell has one too.", "Energies are from the Fermi level, and states are counted down to −12 eV, or −17 for Zr 4d, Ti 3d, As 4s and As 4p. A shell may have gaps between its marks, so its centre is a mean and needn't be a level. Weight in a distant band can pull a mark far out, and the centre too.", "Densities of states are of both spins, and are converged to about 5%, except beside narrow peaks and in dips. Those at the Fermi level are averaged over about 0.1 eV, so beside a steep edge they take in its tail.", "The rest of the states lies in shells that aren't named, such as most elements' outer s, or in no orbital, as between the atoms. Most metals' empty p shells aren't projected on, so their neighbours' counts and shares take in part of that weight."], "structure": {"cell": {"a": 6.494, "b": 3.862, "c": 7.501, "beta": 90.11}, "sites": [["Zr", "1a", 0, 0, 0], ["Zr", "1b", 0.0777, 0.5, 0.618], ["Ti", "1a", 0.5105, 0, 0.1339], ["Ni", "1a", 0.9094, 0, 0.3658], ["Pd", "1a", 0.4041, 0, 0.7446], ["Pd", "1b", 0.1669, 0.5, 0.2517], ["Pd", "1b", 0.6957, 0.5, 0.8783], ["As", "1a", 0.3163, 0, 0.4247], ["As", "1a", 0.7911, 0, 0.6682], ["As", "1b", 0.2994, 0.5, 0.9415], ["As", "1b", 0.7671, 0.5, 0.2189]], "relaxed_in": "r²SCAN", "starting_structure": "a calculated one from the Open Quantum Materials Database"}, "values": {"filled_shells": {"Zr 4d": {"electrons_per_atom": 3.1, "centre_eV": -2.97, "lower_mark_eV": -7.5, "upper_mark_eV": -0.7}, "Ti 3d": {"electrons_per_atom": 2.9, "centre_eV": -2.19, "lower_mark_eV": -6.0, "upper_mark_eV": -0.5}, "Ni 3d": {"electrons_per_atom": 8.9, "centre_eV": -2.08, "lower_mark_eV": -3.9, "upper_mark_eV": -0.9}, "Pd 4d": {"electrons_per_atom": 9.2, "centre_eV": -3.89, "lower_mark_eV": -5.7, "upper_mark_eV": -1.8}, "As 4s": {"electrons_per_atom": 1.6, "centre_eV": -12.04, "lower_mark_eV": -12.8, "upper_mark_eV": -7.4}, "As 4p": {"electrons_per_atom": 3.8, "centre_eV": -4.13, "lower_mark_eV": -6.3, "upper_mark_eV": -1.2}}, "states_at_the_fermi_level_per_eV_per_atom": 0.13, "mean_states_per_eV_per_atom_in_ranges_from_the_fermi_level": {"−1.5 to 0 eV": 0.56, "−0.3 to 0 eV": 0.16, "0 to 0.3 eV": 0.4, "0 to 1.5 eV": 0.63}, "shares_at_the_fermi_level_percent": {"Ti 3d": 28, "Zr 4d": 25, "As 4p": 18, "Pd 4d": 12, "Ni 3d": 11, "As 4s": 1, "the rest": 4}, "states_at_the_fermi_level_per_eV_per_atom_of_its_element": {"Zr 4d": 0.19, "Ti 3d": 0.41, "Ni 3d": 0.17, "Pd 4d": 0.062, "As 4s": 0.003, "As 4p": 0.068}}, "ground_state": {"method": "r²SCAN", "program": "our DFT code", "energy_above_hull_meV_per_atom": 26, "magnetic_order": "none"}, "notes_on_the_results": {"notes": ["Within 1.5 eV of the Fermi level the density of states, per eV and atom and averaged over about 0.1 eV, is highest (0.96) at +1.20 eV. Within 1.5 eV of the Fermi level it is lowest (0.13) at −0.05 eV."]}, "run_times": {"this_property": ["Our DFT code, r²SCAN single point with density of states (11 atoms, 270 k-points, 1,530-point k-mesh for the density of states): 2.2 min on 16 vCPUs (Intel Xeon)."]}}